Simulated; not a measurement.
{"formula": "C10H8CdClN3O2", "space_group": "P-1", "property": "electric field gradients and quadrupole couplings", "method": {"name": "r²SCAN+rVV10", "program": "dft", "known_error": "In our tests on 74 crystals, 83 quadrupole couplings of various elements lay typically 10% from the measured ones, and within 25% four times in five, though small ones can be far off."}, "notes": ["The gradients are for atoms at rest. Vzz is the tensor's principal value of largest size. A coupling is the size of eQVzz/h, for the isotope's tabulated quadrupole moment Q (Stone, IAEA, INDC(NDS)-0833, 2021). A site's number counts its element's sites in the structure's order.", "Our tests had no ²H, and no ¹⁴N in a molecule. Where water or a CH₃, NH₃ or NH₄ group turns, a measured coupling is an average, and can be far smaller.", "The remaining notes are on the crystal's structure and ground state.", "The gap in r²SCAN+rVV10 is typically 20 to 30% too narrow, by our tests."], "caution": "Some of these results are doubtful; see the notes after them.", "structure": {"cell": {"a": 7.847, "b": 8.47, "c": 9.023, "alpha": 88.19, "beta": 75.82, "gamma": 70.32}, "sites": [["Cd", "2i", 0.0569, 0.303, 0.3754], ["C", "2i", 0.0629, 0.2761, 0.0224], ["C", "2i", 0.0916, 0.7772, 0.8968], ["C", "2i", 0.1116, 0.2773, 0.8635], ["C", "2i", 0.2139, 0.8344, 0.9524], ["C", "2i", 0.2431, 0.0111, 0.4802], ["C", "2i", 0.2633, 0.3249, 0.7933], ["C", "2i", 0.3024, 0.3692, 0.0404], ["C", "2i", 0.3309, 0.8672, 0.8231], ["C", "2i", 0.3527, 0.849, 0.5417], ["C", "2i", 0.362, 0.3708, 0.8827], ["O", "2i", 0.0968, 0.111, 0.5654], ["O", "2i", 0.3108, 0.0371, 0.344], ["N", "2i", 0.1328, 0.7751, 0.7437], ["N", "2i", 0.1569, 0.323, 0.1091], ["N", "2i", 0.2783, 0.829, 0.701], ["H", "2i", 0.0346, 0.2395, 0.7953], ["H", "2i", 0.2162, 0.8519, 0.0698], ["H", "2i", 0.3017, 0.3289, 0.6699], ["H", "2i", 0.3568, 0.7424, 0.4741], ["H", "2i", 0.3715, 0.4067, 0.1164], ["H", "2i", 0.4458, 0.9143, 0.8064], ["H", "2i", 0.4816, 0.4081, 0.831], ["H", "2i", 0.4956, 0.8457, 0.5284], ["Cl", "2i", 0.2373, 0.4932, 0.424]], "relaxed_in": "r²SCAN+rVV10", "starting_structure": "a measured one from the Crystallography Open Database"}, "values": {"sites": {"Cd": {"Vzz_1e21_V_per_m2": 5.61, "asymmetry": 0.65}, "C1": {"Vzz_1e21_V_per_m2": 2.43, "asymmetry": 0.85}, "C2": {"Vzz_1e21_V_per_m2": -1.66, "asymmetry": 0.66}, "C3": {"Vzz_1e21_V_per_m2": 3.15, "asymmetry": 0.18}, "C4": {"Vzz_1e21_V_per_m2": 1.39, "asymmetry": 0.43}, "C5": {"Vzz_1e21_V_per_m2": 3.75, "asymmetry": 0.16}, "C6": {"Vzz_1e21_V_per_m2": 4.0, "asymmetry": 0.02}, "C7": {"Vzz_1e21_V_per_m2": 3.04, "asymmetry": 0.8}, "C8": {"Vzz_1e21_V_per_m2": -2.86, "asymmetry": 0.11}, "C9": {"Vzz_1e21_V_per_m2": 3.47, "asymmetry": 0.25}, "C10": {"Vzz_1e21_V_per_m2": 2.89, "asymmetry": 0.11}, "O1": {"Vzz_1e21_V_per_m2": -10.4, "asymmetry": 0.72, "isotope": "17O", "quadrupole_coupling_size_MHz": 6.42, "highest_NQR_line_MHz": 1.78}, "O2": {"Vzz_1e21_V_per_m2": -10.6, "asymmetry": 0.73, "isotope": "17O", "quadrupole_coupling_size_MHz": 6.56, "highest_NQR_line_MHz": 1.81}, "N1": {"Vzz_1e21_V_per_m2": 7.64, "asymmetry": 0.63, "isotope": "14N", "quadrupole_coupling_size_MHz": 3.78, "highest_NQR_line_MHz": 3.42}, "N2": {"Vzz_1e21_V_per_m2": -7.0, "asymmetry": 0.07, "isotope": "14N", "quadrupole_coupling_size_MHz": 3.46, "highest_NQR_line_MHz": 2.66}, "N3": {"Vzz_1e21_V_per_m2": -6.53, "asymmetry": 0.67, "isotope": "14N", "quadrupole_coupling_size_MHz": 3.23, "highest_NQR_line_MHz": 2.96}, "H1": {"Vzz_1e21_V_per_m2": 2.78, "asymmetry": 0.07, "isotope": "2H", "quadrupole_coupling_size_MHz": 0.192, "highest_NQR_line_MHz": 0.147}, "H2": {"Vzz_1e21_V_per_m2": 2.95, "asymmetry": 0.07, "isotope": "2H", "quadrupole_coupling_size_MHz": 0.204, "highest_NQR_line_MHz": 0.156}, "H3": {"Vzz_1e21_V_per_m2": 2.81, "asymmetry": 0.04, "isotope": "2H", "quadrupole_coupling_size_MHz": 0.194, "highest_NQR_line_MHz": 0.148}, "H4": {"Vzz_1e21_V_per_m2": 2.64, "asymmetry": 0.08, "isotope": "2H", "quadrupole_coupling_size_MHz": 0.182, "highest_NQR_line_MHz": 0.14}, "H5": {"Vzz_1e21_V_per_m2": 2.8, "asymmetry": 0.07, "isotope": "2H", "quadrupole_coupling_size_MHz": 0.194, "highest_NQR_line_MHz": 0.149}, "H6": {"Vzz_1e21_V_per_m2": 2.75, "asymmetry": 0.08, "isotope": "2H", "quadrupole_coupling_size_MHz": 0.19, "highest_NQR_line_MHz": 0.147}, "H7": {"Vzz_1e21_V_per_m2": 2.86, "asymmetry": 0.06, "isotope": "2H", "quadrupole_coupling_size_MHz": 0.198, "highest_NQR_line_MHz": 0.151}, "H8": {"Vzz_1e21_V_per_m2": 2.73, "asymmetry": 0.08, "isotope": "2H", "quadrupole_coupling_size_MHz": 0.189, "highest_NQR_line_MHz": 0.145}, "Cl": {"Vzz_1e21_V_per_m2": -7.15, "asymmetry": 0.38, "Vzz_axis": "towards a neighbouring H", "isotope": "35Cl", "quadrupole_coupling_size_MHz": 14.1, "highest_NQR_line_MHz": 7.23}}}, "ground_state": {"method": "r²SCAN+rVV10", "program": "dft", "energy_above_hull_meV_per_atom": 212, "magnetic_order": "none"}, "notes_on_the_results": {"notes": ["By Löwdin's projections, Cl's p orbital along the axis of Vzz holds 1.96 electrons, and the two across it 1.87 each on average. These counts move charge from anions to cations, so they compare only between sites with like neighbours, and to about 0.03 electron. In our tests an imbalance of under 0.2 electron followed the gradient poorly.", "Where the asymmetry is near 1, Vzz's sign and axis say little."]}, "run_times": {"this_property": ["r²SCAN+rVV10 single point with electric field gradients (50 atoms, 80 k-points): 27 s on 16 vCPUs (AMD EPYC).", "r²SCAN+rVV10 single point (50 atoms, 80 k-points): 35 s on 16 vCPUs (AMD EPYC).", "Together these used 17 vCPU-minutes."]}}